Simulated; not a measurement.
{"formula": "V2Se9", "space_group": "C2/c", "property": "electric field gradients and quadrupole couplings", "method": {"name": "r²SCAN+rVV10", "program": "dft", "known_error": "In our tests on 74 crystals, none a known magnet or with a U, 83 quadrupole couplings lay typically 10% from the measured ones, but small ones can be far off, and in four salts with nearly degenerate d orbitals Fe's Mössbauer splittings were mostly 1.6 to 3 times too large."}, "notes": ["The gradients are for atoms at rest. Vzz is the tensor's principal value of largest size. A coupling is the size of eQVzz/h, for the isotope's tabulated quadrupole moment Q (Stone, IAEA, INDC(NDS)-0833, 2021). A site's number counts its element's sites in the structure's order.", "The gradients are those of the magnetic state, whose order, uneven filling of the orbitals or slight distortion can give a site a gradient or an asymmetry that the structure's symmetry forbids. Where it makes a site's atoms differ, the largest is given. An NQR line leaves out the hyperfine field of that order, which would split it.", "The remaining notes are on the crystal's structure and ground state.", "Without a U, the gap in r²SCAN+rVV10 of a compound with moments on an open d shell can be several times too narrow.", "r²SCAN+rVV10 can choose the wrong magnetic order, or give one to a crystal that really has none."], "values": {"sites": {"V": {"Vzz_1e21_V_per_m2": 3.28, "asymmetry": 0.73, "Vzz_axis": "at 38° to its shortest bond (to Se)", "isotope": "51V", "quadrupole_coupling_size_MHz": 4.13, "highest_NQR_line_MHz": 0.834}, "Se1": {"Vzz_1e21_V_per_m2": 54.5, "asymmetry": 0.03}, "Se2": {"Vzz_1e21_V_per_m2": 33.1, "asymmetry": 0.61}, "Se3": {"Vzz_1e21_V_per_m2": 45.7, "asymmetry": 0.02}, "Se4": {"Vzz_1e21_V_per_m2": 43.6, "asymmetry": 0.15}, "Se5": {"Vzz_1e21_V_per_m2": 38.4, "asymmetry": 0.07}}}, "structure": {"cell": {"a": 10.705, "b": 12.461, "c": 8.145, "beta": 94.73}, "sites": [["V", "8f", 0.1261, 0.2328, 0.4117], ["Se", "4e", 0, 0.0852, 0.25], ["Se", "8f", 0.0599, 0.1512, 0.9608], ["Se", "8f", 0.1011, 0.3108, 0.1093], ["Se", "8f", 0.1658, 0.341, 0.6761], ["Se", "8f", 0.2396, 0.4139, 0.4441]], "relaxed_in": "r²SCAN+rVV10", "starting_structure": "a calculated one from the Materials Project"}, "ground_state": {"method": "r²SCAN+rVV10", "program": "dft", "energy_above_hull_meV_per_atom": 0, "magnetic_order": "antiferromagnetic"}, "notes_on_the_results": {"notes": ["By Löwdin's projections, V's d orbitals hold 3.87 electrons, and dxy + dx²−y² − (dxz + dyz)/2 − dz² is +0.20, with z along the axis of Vzz. These counts move charge from anions to cations, so they compare only between sites with like neighbours, and to about 0.03 electron. A positive imbalance makes Vzz more positive, but uneven p orbitals, which aren't counted, often outweigh it."]}, "run_times": {"this_property": ["r²SCAN+rVV10 single point with electric field gradients (44 atoms, 40 k-points, spin-polarised): 5.4 min on 16 vCPUs (AMD EPYC).", "r²SCAN+rVV10 single point (44 atoms, 40 k-points, spin-polarised): 8.2 min on 16 vCPUs (Intel Xeon).", "Together these used 3.6 vCPU-hours."]}}